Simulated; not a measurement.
{"formula": "LiPbCeBr6", "space_group": "P-31c", "property": "effective masses", "method": {"name": "r²SCAN+U without spin–orbit coupling or phonons, as the bare bands' conductivity masses, averaged over each edge's carriers at 300 K", "program": "The DFT code and BoltzTraP2 26.3.1"}, "notes": ["A carrier's mass is the harmonic mean over directions.", "The distance to the next band is the least at one k-point, among the states within 0.1 eV of the edge.", "A density-of-states mass is that of one band with both spins which would hold as many carriers.", "Spin–orbit coupling on its heavy atoms can change the masses markedly.", "The moments are held in their order, which a real crystal may have lost at 300 K. Another order, even of nearly the same energy, can halve or double a heavy mass.", "Values are capped at 50 mₑ. A heavier mass is only rough, and the interpolation's noise can make it far too light.", "These masses can depend strongly on the U, and with the same U two codes differed by a quarter in one of our tests. Real carriers in such a crystal may hop as small polarons, which are left out.", "The remaining notes are on the crystal's structure and ground state.", "In our tests on UO₂, CeO₂ and CeF₃, the gap in r²SCAN+U was about 1 to 3 eV too narrow (against the measured gaps in Chen and Kaltsoyannis, J. Phys. Chem. C 126, 11426, 2022; Lukens et al., Chemical Science, 2023; and Itoh et al., Journal of Luminescence, 2009).", "With spin–orbit coupling a gap in r²SCAN+U is usually too narrow, so it needn't be nearer the real one than the gap without.", "r²SCAN+U can choose the wrong magnetic order, or give one to a crystal that really has none."], "caution": "Some of these results are doubtful; see the notes after them.", "values": {"electron_mass_mₑ": "over 50", "electron_masses_by_direction_mₑ": {"in the ab plane": "over 50", "along c": "over 50"}, "electron_density_of_states_mass_mₑ": 20, "effective_density_of_conduction_states_at_300_K_per_cm3": 2.2e+21, "conduction_bottom_at": "M", "distance_to_the_next_conduction_band_of_its_spin_eV": 0.0, "distance_to_the_conduction_bottom_of_the_other_spin_eV": 0.78, "hole_mass_mₑ": "over 50", "hole_masses_by_direction_mₑ": {"in the ab plane": "over 50", "along c": "over 50"}, "hole_density_of_states_mass_mₑ": 25, "effective_density_of_valence_states_at_300_K_per_cm3": 3.2e+21, "valence_top_at": "M", "distance_to_the_next_valence_band_of_its_spin_eV": 0.0, "distance_to_the_valence_top_of_the_other_spin_eV": 0.86}, "structure": {"cell": {"a": 7.216, "c": 13.245}, "sites": [["Li", "2c", "1/3", "2/3", 0.25], ["Pb", "2b", 0, 0, 0], ["Ce", "2d", "2/3", "1/3", 0.25], ["Br", "12i", 0.0163, 0.3581, 0.1285]], "relaxed_in": "r²SCAN+U (U = 1 eV on Ce)", "starting_structure": "a calculated one from the Alexandria database"}, "ground_state": {"method": "r²SCAN+U", "program": "dft", "energy_above_hull_meV_per_atom": 32, "magnetic_order": "ferromagnetic", "kind_of_order_is_decided_in_this_method": false}, "notes_on_the_results": {"notes": ["Electrons, whose edge lies at M: 77 mₑ in the ab plane and 84 along c, with a harmonic mean of 79. Their density-of-states mass, that of one band with both spins which would hold as many carriers as all their valleys do, is 19.7 mₑ. At the edge's own wavevector, the next band of its spin lies 0.03 eV higher. Among the states within 0.1 eV of the edge, that vertical distance falls to zero. The other spin's edge lies about 0.78 eV higher.", "Holes, whose edge lies at M: 23000 mₑ in the ab plane and 57000 along c, with a harmonic mean of 29000. Their density-of-states mass, that of one band with both spins which would hold as many carriers as all their valleys do, is 25.2 mₑ. Two bands of one spin meet at the edge, to within 5 meV. The other spin's edge lies about 0.86 eV lower.", "HSE06 puts the valence top at Γ, so the holes' masses may differ from these.", "The gap of these bands, 2.11 eV, is well under HSE06's, 4.22, so their edges may be other states than the real ones, or have other shapes.", "The conduction band may be cerium's 4f, which r²SCAN misplaces.", "The interpolation failed our checks on a uniform k-mesh of 144 points, so these masses are from one of 320, with any finer points near the band edges.", "A check of the slopes at some points suggests that the interpolation makes the electrons about 13% too heavy.", "A check of the slopes at some points suggests that the interpolation makes the holes about 10% too heavy.", "The remaining notes are on the crystal's structure and ground state.", "The magnetic order is undecided, since the lowest states are too close to rank with confidence. The spins lie 7.2 Å or more apart and hardly couple, so they would be paramagnetic at all but the lowest temperatures."], "on_the_method": {"known_error": "We have no test on magnets or on bands as narrow as its electrons' and holes', whose masses depend strongly on the functional and the U, and whose real carriers often hop as small polarons."}}, "run_times": {"this_property": ["r²SCAN+U single point with band energies, 8 runs (18 atoms, 75 k-points, spin-polarised): from 19 s (bands at 40 k-points) to 3.8 min (bands at 320 k-points) on 16 vCPUs, summing to 16 min.", "BoltzTraP2, band interpolation and Boltzmann transport, 2 runs (18 atoms, 8 bands): 4 s (24 irreducible k-points) and 5 s (40 irreducible k-points) on 4 vCPUs (AMD EPYC).", "Together these used 4.4 vCPU-hours."]}}